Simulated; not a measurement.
{"molecule": "AsH3", "what": "How arsine ionises, takes up an electron and breaks into ions, in the gas", "formula": "H3As", "about": "Each species is calculated as one molecule in vacuum, in its lowest form found. Molecules are chosen to fill series, and some have never been made.", "series": ["The ions of MH3, in the gas", "The ions of AsH2X, in the gas", "The ions of AsX3, in the gas", "The ions of AsHₙ, in the gas", "The ions of AsH₃₋ₙMeₙ, in the gas", "The ions of AsH₃₋ₙEtₙ, in the gas", "The ions of AsH₃₋ₙ(iPr)ₙ, in the gas", "The ions of AsH₃₋ₙ(CF3)ₙ, in the gas", "The ions of AsH₃₋ₙ(vinyl)ₙ, in the gas", "The ions of AsH₃₋ₙ(SiH3)ₙ, in the gas", "The ions of AsH₃₋ₙFₙ, in the gas", "The ions of AsH₃₋ₙClₙ, in the gas", "The ions of AsH₃₋ₙBrₙ, in the gas", "The ions of AsH₃₋ₙIₙ, in the gas", "The ions of AsH₃₋ₙ(NCO)ₙ, in the gas", "The ions of AsH₃₋ₙ(NH2)ₙ, in the gas", "The ions of AsH₃₋ₙ(NHMe)ₙ, in the gas", "The ions of AsH₃₋ₙ(NMe2)ₙ, in the gas", "The ions of AsH₃₋ₙ(NEtMe)ₙ, in the gas", "The ions of AsH₃₋ₙ(NEt2)ₙ, in the gas", "The ions of AsH₃₋ₙ(OH)ₙ, in the gas", "The ions of AsH₃₋ₙ(OMe)ₙ, in the gas", "The ions of AsH₃₋ₙ(OEt)ₙ, in the gas", "The ions of AsH₃₋ₙ(OiPr)ₙ, in the gas", "The ions of AsH₃₋ₙ(SH)ₙ, in the gas", "The ions of AsH₃₋ₙ(SMe)ₙ, in the gas", "Ions by the loss of H from MH3, in the gas", "Ions by the loss of H from AsH2X, in the gas", "Ions by the loss of X from AsH2X, in the gas", "Ions by the loss of X from AsX3, in the gas", "Ions by the loss of H from AsHₙ, in the gas", "Ions by the loss of H from AsH₃₋ₙMeₙ, in the gas", "Ions by the loss of H from AsH₃₋ₙFₙ, in the gas", "Ions by the loss of H from AsH₃₋ₙClₙ, in the gas", "Ions by the loss of H from AsH₃₋ₙBrₙ, in the gas", "Ions by the loss of H from AsH₃₋ₙ(NHMe)ₙ, in the gas", "Ions by the loss of H from AsH₃₋ₙ(NEtMe)ₙ, in the gas", "Ions by the loss of H from AsH₃₋ₙ(NEt2)ₙ, in the gas", "Ions by the loss of H from AsH₃₋ₙ(OiPr)ₙ, in the gas"], "method": {"program": "PySCF 2.15.1, with density fitting. Our own code converges most of its orbitals, by direct minimisation, moves the atoms, and does some of its sums in a faster order.", "structures": "Relaxed in ωB97X-D3(BJ) and def2-TZVP (def2-SVP on C and H past 12 atoms), with core potentials beyond Kr, and with diffuse s and p functions for an anion. Differences of its forces gave the harmonic vibrations. Hirshfeld's charges and spins rest on spherical, spin-restricted Hartree–Fock atoms in their ground configurations, with fractional fillings.", "search": "A neutral's shapes, conformers and spins were searched with the learned potential OrbMol-v2, and then with DFT. Each ion was relaxed in its likely spins, first in def2-SVP, from the neutral's structure, from forms that the potential proposed and, with up to 8 atoms, from stretched and bent ones. It's the lowest form that any start reached, even if its bonds changed. Other isomers weren't searched for, and may lie lower.", "energies": "Differences of single points on those structures, with all electrons and scalar relativity (X2C), in x2c-TZVPPall with diffuse s, p and d functions (on H, x2c-TZVPall with a diffuse s). Each electronic state is the lowest found in ωB97X-D3(BJ), and the other methods start from it. Open shells are unrestricted, and so is a singlet where that was found to lower it. The main method is ωB97M-V, whose VV10 term is added after convergence, and B2GP-PLYP is a double hybrid. Each species has the spin that is lowest in ωB97M-V, unless all three other functionals put another lower. PBE0, and r²SCAN more so, tend to spread a hole or an extra electron too widely, which makes such ions too stable. An anion counts only if it holds its electron, in ωB97M-V and at its own structure, since the energy of one that doesn't depends on the basis.", "CCSD(T)": "On BHandHLYP's determinant of the same state, in x2c-QZVPPall with diffuse s to f functions (on H, x2c-TZVPPall with diffuse s and p). The empty orbitals are cut to the natural ones with fillings over about 10⁻⁴, and MP2 adds the rest. The valence is correlated, with the outer core of groups 1 to 12 and the filled d shell of groups 13 and 14. It isn't extrapolated to a complete basis.", "shared_terms": "Every method's value includes the same spin–orbit shift, from two-component X2C with Boettger's screening, in a split-valence basis, with 30% exact and 70% non-collinear Slater exchange, whose spin part is scaled where a transition metal's spin would otherwise change. In tests that scaling itself lowered a state by up to 0.14 eV (2% of an ionisation energy), and which states had it isn't recorded. The shift can also miss much of a degenerate level's lowering, which matters most in small radicals of heavy metals. Adiabatic values and thresholds are for 0 K, with the same unscaled zero-point energies. Vertical ones have none. An affinity is positive where the anion lies below the neutral.", "neutrals_whose_search_was_refined_in_PBE0-D3(BJ)_in_dft": ["AsH3", "AsH2"]}, "checks_against_measurements": ["On 58 measured vertical ionisation energies of main-group molecules (all closed-shell, and mostly halides, hydrides and organics), ωB97M-V is off by a mean of 0.14 eV (1.3%), which passes the limit of 3% that was set beforehand, as do its trends. Its mean signed error is -0.7%, and its largest is 0.64 eV. Its differences between related molecules are 8% off, and 123 of the 123 that are clearly not zero have the right sign. The other methods' mean errors are PBE0-D3(BJ) 2.6% on 58, r²SCAN-D4 3.9% on 58, B2GP-PLYP-D3(BJ) 1.5% on 58, CCSD(T) 0.8% on 57.", "On 34 measured adiabatic ionisation energies of main-group molecules (mostly small hydrides, halides and alkyls, and none of Ga, In, Sn or Zn), ωB97M-V is off by a mean of 0.16 eV (1.6%), which passes the limit of 3% that was set beforehand, as do its trends. Its mean signed error is -1.5%, and its largest is 0.49 eV. Its differences between related molecules are 6% off, and 62 of the 63 that are clearly not zero have the right sign. The other methods' mean errors are PBE0-D3(BJ) 2.0% on 52, r²SCAN-D4 2.6% on 52, B2GP-PLYP-D3(BJ) 1.4% on 52, CCSD(T) 0.7% on 52. Cases that ωB97M-V was probably fitted to don't count for it.", "On 16 measured thresholds of dissociative ionisation (of halomethanes, three hydrides and three carbonyls), ωB97M-V is off by a mean of 0.25 eV (2.1%), which passes the limit of 3% that was set beforehand, as do its trends. Its mean signed error is -2.1%, and its largest is 0.86 eV. Its differences between related molecules are 8% off, and 20 of the 21 that are clearly not zero have the right sign. The other methods' mean errors are PBE0-D3(BJ) 0.8% on 16, r²SCAN-D4 2.1% on 16, B2GP-PLYP-D3(BJ) 4.0% on 16, CCSD(T) 1.0% on 14.", "Vertical affinities and the other thresholds have no check of their own."], "check_of_the_search": "120 of these molecules, of up to 25 atoms, were drawn at random and calculated again from other starts, with twice the search. Of 63 main-group ones, 59 kept their ionisation energies and adiabatic affinity within 0.05 eV (about 0.5% of an ionisation energy), and in 1 a value changed by over 0.2 eV or only one search found the ion. Of 57 with a transition metal, 54 kept their ionisation energies and adiabatic affinity within 0.05 eV (about 0.5% of an ionisation energy), and in none a value changed by over 0.2 eV or only one search found the ion.", "check_in_a_second_code": "Psi4 1.11 repeated ωB97M-V's single points for 56 small molecules drawn at random, from its own first guess and with no search for the electronic state. Of 99 adiabatic ionisation energies and affinities, 88 agree within 0.02 eV (about 0.2% of an ionisation energy, or 1% of an affinity), and 9 differ by over 0.1 eV. In 8 of those Psi4's total energies are the higher, as they would be if it stopped in a higher state. The median difference is 0.3 meV. ", "ionisation": {"vertical_ionisation_energy": {"eV": {"ωB97M-V": 10.41, "PBE0-D3(BJ)": 10.4, "r²SCAN-D4": 10.43, "B2GP-PLYP-D3(BJ)": 10.38, "CCSD(T)": 10.41}, "agreement": "They agree on its sign, and span 0.05 eV (0% of ωB97M-V's).", "of_which_eV": {"spin–orbit": 0.0}}, "adiabatic_ionisation_energy": {"eV": {"ωB97M-V": 9.71, "PBE0-D3(BJ)": 9.7, "r²SCAN-D4": 9.72, "B2GP-PLYP-D3(BJ)": 9.65, "CCSD(T)": 9.7}, "agreement": "They agree on its sign, and span 0.07 eV (1% of ωB97M-V's).", "of_which_eV": {"zero-point": 0.0, "spin–orbit": 0.0}}, "the_ion's_relaxation_from_the_neutral's_structure_in_ωB97M-V_eV": -0.69, "the_orbital_that_is_emptied_in_ωB97M-V": {"percent_on": {"As 4p": 71, "As 4s": 15, "H 1s": 13}, "rms_radius_Å": 1.5, "without_that_electron_it_is_a": "doublet"}}, "attachment": {"notes": ["At the neutral's structure, AsH3⁻ isn't bound in these calculations, so no vertical affinity is given.", "No form of AsH3⁻ was found that holds its electron and lies less than 1 eV above AsH3, in ωB97X-D3(BJ) and without zero-point energy."]}, "breaking": {"a_threshold_is": "The least energy that an electron has to bring, for two parts at rest in their lowest forms. An ion can appear later than that, since no barrier or rate of breaking is calculated, and attachment happens only at the molecule's resonances, which aren't calculated either. A negative threshold means that the step gives out energy. To break a bond into neutrals or an ion pair, an electron usually has to excite the molecule first, which can take several eV more than the energy given. Only the breaks that are listed were calculated, and another, such as one within a ligand or the loss of H2 or HX, may need less.", "breaks": [{"parts": [{"species": "AsH2", "name": "arsenic dihydride", "spins": {"AsH2": "doublet", "AsH2⁺": "singlet", "AsH2⁻": "singlet"}, "in_ωB97M-V_eV": {"adiabatic ionisation energy": 9.31, "adiabatic electron affinity": 1.19}}, {"species": "H", "name": "hydrogen atom", "spins": {"H": "doublet", "H⁺": "singlet", "H⁻": "singlet"}, "in_ωB97M-V_eV": {"adiabatic ionisation energy": 13.45, "adiabatic electron affinity": 0.76}}], "thresholds": [{"bond dissociation energy at 0 K": "AsH3 → AsH2 + H", "eV": {"ωB97M-V": 3.1, "PBE0-D3(BJ)": 3.04, "r²SCAN-D4": 3.06, "B2GP-PLYP-D3(BJ)": 3.03, "CCSD(T)": 3.11}, "agreement": "They agree on its sign, and span 0.08 eV (3% of ωB97M-V's).", "of_which_eV": {"zero-point": -0.27, "spin–orbit": 0.0}}, {"dissociative ionisation": "e⁻ + AsH3 → AsH2⁺ + H + 2 e⁻", "eV": {"ωB97M-V": 12.41, "PBE0-D3(BJ)": 12.53, "r²SCAN-D4": 12.72, "B2GP-PLYP-D3(BJ)": 12.38, "CCSD(T)": 12.46}, "agreement": "They agree on its sign, and span 0.34 eV (3% of ωB97M-V's).", "of_which_eV": {"zero-point": -0.26, "spin–orbit": -0.01}, "dissociation_energy_of_AsH3⁺_into_these_in_ωB97M-V_eV": 2.69}, {"dissociative ionisation": "e⁻ + AsH3 → AsH2 + H⁺ + 2 e⁻", "eV": {"ωB97M-V": 16.55, "PBE0-D3(BJ)": 16.67, "r²SCAN-D4": 16.66, "B2GP-PLYP-D3(BJ)": 16.61, "CCSD(T)": 16.71}, "agreement": "They agree on its sign, and span 0.16 eV (1% of ωB97M-V's).", "of_which_eV": {"zero-point": -0.27, "spin–orbit": 0.0}, "dissociation_energy_of_AsH3⁺_into_these_in_ωB97M-V_eV": 6.84}, {"dissociative attachment": "e⁻ + AsH3 → AsH2⁻ + H", "eV": {"ωB97M-V": 1.91, "PBE0-D3(BJ)": 1.87, "r²SCAN-D4": 1.89, "B2GP-PLYP-D3(BJ)": 1.9, "CCSD(T)": 1.89}, "agreement": "They agree on its sign, and span 0.04 eV (2% of ωB97M-V's).", "of_which_eV": {"zero-point": -0.28, "spin–orbit": 0.0}}, {"dissociative attachment": "e⁻ + AsH3 → AsH2 + H⁻", "eV": {"ωB97M-V": 2.33, "PBE0-D3(BJ)": 2.45, "r²SCAN-D4": 2.38, "B2GP-PLYP-D3(BJ)": 2.52, "CCSD(T)": 2.39}, "agreement": "They agree on its sign, and span 0.19 eV (8% of ωB97M-V's).", "of_which_eV": {"zero-point": -0.27, "spin–orbit": 0.0}}, {"ion pair": "e⁻ + AsH3 → AsH2⁺ + H⁻ + e⁻", "eV": {"ωB97M-V": 11.64, "PBE0-D3(BJ)": 11.94, "r²SCAN-D4": 12.05, "B2GP-PLYP-D3(BJ)": 11.87, "CCSD(T)": 11.74}, "agreement": "They agree on its sign, and span 0.41 eV (4% of ωB97M-V's).", "of_which_eV": {"zero-point": -0.26, "spin–orbit": -0.01}}]}], "notes": ["In ωB97M-V the lowest dissociative ionisation here is e⁻ + AsH3 → AsH2⁺ + H + 2 e⁻, at 12.41 eV. It's the lowest in the other methods too.", "In ωB97M-V the lowest dissociative attachment here is e⁻ + AsH3 → AsH2⁻ + H, at 1.91 eV. It's the lowest in the other methods too."]}, "structures": [{"species": "AsH3", "spin": "singlet", "in_ωB97X-D3(BJ)": {"parts": [{"part": "As", "count": 1, "Hirshfeld_charge_e": 0.05}, {"part": "H", "count": 3, "distances_Å": {"As–H": 1.516}, "Hirshfeld_charge_e": -0.02}], "angles_degrees": {"H–As–H": [93]}, "zero_point_energy_eV": 0.609, "harmonic_wavenumbers_cm⁻¹": "941 1040 1040 2260 2269 2269", "atoms_Å": "As 0.000 0.000 0.000; H -1.060 0.092 -1.080; H -0.702 1.019 0.876; H 0.865 1.056 -0.661"}}, {"species": "AsH3⁺", "spin": "doublet", "⟨S²⟩_in_ωB97M-V": 0.75, "starts_relaxed": {"by the learned potential": 18, "by DFT": 7}, "in_ωB97X-D3(BJ)": {"parts": [{"part": "As", "count": 1, "Hirshfeld_charge_e": 0.66, "Hirshfeld_spin": 0.88}, {"part": "H", "count": 3, "distances_Å": {"As–H": 1.493}, "Hirshfeld_charge_e": 0.11, "Hirshfeld_spin": 0.04}], "angles_degrees": {"H–As–H": [112]}, "zero_point_energy_eV": 0.604, "harmonic_wavenumbers_cm⁻¹": "722 943 943 2340 2397 2397", "atoms_Å": "As 0.000 0.000 0.000; H -0.990 -0.458 -1.019; H -0.645 0.749 1.119; H 1.131 0.760 -0.610"}}], "run_times": ["ωB97X-D3(BJ) relaxations of a neutral species, with its vibrations, and its single points in four functionals and with spin–orbit coupling, and its ions at that structure, its Hartree–Fock orbitals and its dipole in small fields, in PySCF, 3 runs (1 to 4 atoms): 6 to 51 s each on 4 vCPUs (AMD EPYC).", "CCSD(T) in a quadruple-zeta basis, in PySCF, 8 runs (1 to 4 atoms): 4 to 17 s each on 4 vCPUs (AMD EPYC, Intel Xeon).", "search over the ions' shapes, conformers and spins, with the learned potential OrbMol-v2, 2 runs (3 to 4 atoms): 11 to 16 s each on 4 vCPUs (AMD EPYC).", "ωB97X-D3(BJ) relaxations of a cation, with its vibrations, and its single points in four functionals and with spin–orbit coupling, in PySCF, 3 runs (1 to 4 atoms): 4 to 69 s each on 4 vCPUs (AMD EPYC).", "ωB97X-D3(BJ) relaxations of an anion, in PySCF (4 atoms): 55 s on 4 vCPUs (AMD EPYC).", "ωB97X-D3(BJ) relaxations of an anion, with its vibrations, and its single points in four functionals and with spin–orbit coupling, in PySCF, 2 runs (1 to 3 atoms): 4 to 85 s each on 4 vCPUs (AMD EPYC)."]}